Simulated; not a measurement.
{"formula": "Ca2ZrSe4", "space_group": "Pbam", "property": "relaxed structure and formation energy", "method": {"name": "r²SCAN+rVV10", "program": "dft"}, "notes": ["A learned potential took the relaxation's first steps, and DFT finished it. No distortion of lower symmetry was looked for, except any that an order of spins or orbitals brings, so the crystal may be unstable against one.", "The hull is built from a list of measured and predicted phases of these elements, in the same method. Most of those were relaxed by a learned potential and then loosely by DFT, which in a few left the potential's cell as it was.", "In our tests the cohesive energies of 22 transition metals missed by 0.4 eV per atom on average, and a compound carries its elements' errors in proportion.", "A label such as Se1 counts that element's sites, in the structure's order.", "The formation energy is relative to fcc Ca, ω-Zr (lower in r²SCAN+rVV10 than its usual form) and trigonal Se.", "Our list of phases has no other structure of this formula, so none was compared.", "The gap in r²SCAN+rVV10 is typically 20 to 30% too narrow, by our tests."], "values": {"formation_energy_eV_per_atom": -1.955, "energy_above_hull_meV_per_atom": 53, "cohesive_energy_eV_per_atom": 4.99, "band_gap_eV": 1.11, "gap_is_direct": true, "least_direct_gap_eV": 1.11, "density_g_per_cm3": 4.5, "volume_Å3_per_atom": 25.7, "magnetic_order": "none", "dimensions_of_bonding": 3, "is_polar": false, "nearest_neighbours_Å": {"Zr–Se": 2.66, "Ca–Se": 2.9}, "neighbours": {"Ca": "7 Se at 2.90 to 3.48 Å", "Zr": "6 Se (2 at 2.66 and 4 at 2.73 Å) [ZrSe₆ octahedron, angles 85 to 95°]", "Se1": "2 Zr at 2.73 Å (95° apart) and 3 Ca (1 at 3.03, 1 at 3.10 and 1 at 3.48 Å)", "Se2": "1 Zr at 2.66 Å and 4 Ca at 2.90 Å"}, "lowest_mixture_of_other_formulas": [{"formula": "CaSe", "space_group": "Fm-3m", "share_of_atoms": 0.571, "formation_energy_eV_per_atom": -2.337, "structure_is_from": "the Materials Project"}, {"formula": "ZrSe2", "space_group": "P-3m1", "share_of_atoms": 0.429, "formation_energy_eV_per_atom": -1.57, "structure_is_from": "the Materials Project"}], "energy_above_that_mixture_meV_per_atom": 53}, "structure": {"cell": {"a": 7.302, "b": 12.232, "c": 4.029}, "sites": [["Ca", "4g", 0.0992, 0.3171, 0], ["Zr", "2b", 0, 0, 0.5], ["Se", "4g", 0.2413, 0.046, 0], ["Se", "4h", 0.118, 0.794, 0.5]], "relaxed_in": "r²SCAN+rVV10", "before_relaxation": {"source": "a calculated one from the Alexandria database", "space_group": "Pbam", "cell": {"a": 7.395, "b": 12.344, "c": 4.058}, "sites": [["Ca", "4g", 0.1034, 0.316, 0], ["Zr", "2b", 0, 0, 0.5], ["Se", "4g", 0.2407, 0.045, 0], ["Se", "4h", 0.1152, 0.7933, 0.5]]}}, "notes_on_the_results": {"notes": ["Through its 7 Se, Ca shares faces with 2 Ca, edges with 3 Ca and 4 Zr, and corners with 6 Ca and 2 Zr. Through its 6 Se, Zr shares edges with 8 Ca and 2 Zr, and corners with 4 Ca.", "No moments survive from a start with parallel spins.", "The band gap is direct, at Γ."], "on_the_method": {"known_error": "On compounds with a large volume per atom in our tests, it missed measured formation enthalpies by 0.06 eV per atom and volumes by 1.7% on average. Its competing phases and elements may have used any of our builds. Put on one zero, their energies agreed within 0.13 meV per atom in nine of ten, but about one magnetic run in fifty ended in another state."}}, "run_times": {"relaxation_and_ground_state": ["The learned potential PET-MAD, first guess at the structure, which DFT may not use (14 atoms): 21 s on 4 vCPUs (AMD EPYC).", "r²SCAN+rVV10 single point (14 atoms, 24 k-points, spin-polarised): 20 s on 4 vCPUs (AMD EPYC).", "r²SCAN+rVV10 single point (14 atoms, 135 k-points): 9 s on 16 vCPUs (AMD EPYC).", "r²SCAN+rVV10 relaxation (14 atoms, 24 k-points, 5 steps): 24 s on 4 vCPUs (AMD EPYC).", "r²SCAN+rVV10 single point with band energies (14 atoms, 24 k-points, bands at 66 k-points): 11 s on 16 vCPUs (AMD EPYC).", "r²SCAN+rVV10 single point with band energies (14 atoms, 24 k-points, bands at 4 k-points): 11 s on 4 vCPUs (AMD EPYC).", "Together these used 10 vCPU-minutes."]}}